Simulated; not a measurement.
{"formula": "K2ZnNiF6", "space_group": "Fm-3m", "property": "relaxed structure and formation energy", "method": {"name": "r²SCAN+U (U = 2.4 eV on Ni)", "program": "dft", "known_error": "On oxides and halides with a U in our tests, it missed measured formation enthalpies by 0.03 eV per atom and volumes by 1% on average. Its competing phases and elements may have used any of our builds. Put on one zero, their energies agreed within 0.13 meV per atom in nine of ten, but about one magnetic run in fifty ended in another state."}, "notes": ["A learned potential took the relaxation's first steps, and DFT finished it. No distortion of lower symmetry was looked for, except any that an order of spins or orbitals brings, so the crystal may be unstable against one.", "The hull is built from a list of measured and predicted phases of these elements, in the same method. Most of those were relaxed by a learned potential and then loosely by DFT, which in a few left the potential's cell as it was.", "The energies of the metals with a U, and of O₂, F₂ and Cl₂, each have a shift that is fitted to measured formation enthalpies.", "In our tests on fluorides of Cr and Co, the method favoured the metal's higher valence by about 0.2 eV per metal atom, which bears on the energy above the hull.", "The formation energy is relative to bcc K, hcp Zn, Ni's fitted energy and F₂'s fitted energy.", "Our list of phases has no other structure of this formula, so none was compared.", "Its gap is called direct or indirect in the zone of the magnetic cell, which is twice as large as the crystal's primitive cell and folds its bands.", "In our tests on five chlorides and bromides, the gap in r²SCAN with a U was up to 1.5 eV too narrow. We have tested no fluoride, whose gap may be several eV too narrow.", "r²SCAN+U can choose the wrong magnetic order, or give one to a crystal that really has none."], "caution": "Some of these results are doubtful; see the notes after them.", "structure": {"cell": {"a": 8.056}, "sites": [["K", "8c", 0.25, 0.25, 0.25], ["Zn", "4a", 0, 0, 0], ["Ni", "4b", 0.5, 0.5, 0.5], ["F", "24e", 0.2509, 0, 0]], "relaxed_in": "r²SCAN+U (U = 2.4 eV on Ni)", "before_relaxation": {"source": "a calculated one from the Alexandria database", "space_group": "Fm-3m", "cell": {"a": 8.19}, "sites": [["K", "8c", 0.25, 0.25, 0.25], ["Zn", "4a", 0, 0, 0], ["Ni", "4b", 0.5, 0.5, 0.5], ["F", "24e", 0.2517, 0, 0]]}}, "values": {"formation_energy_eV_per_atom": -2.759, "energy_above_hull_meV_per_atom": 3, "band_gap_eV": 4.58, "gap_is_direct": false, "least_direct_gap_eV": 4.73, "density_g_per_cm3": 4.02, "volume_Å3_per_atom": 13.07, "magnetic_order": "antiferromagnetic", "kind_of_order_is_decided_in_this_method": true, "net_moment_μB_per_formula_unit": 0.0, "dimensions_of_bonding": 3, "is_polar": false, "nearest_neighbours_Å": {"Ni–F": 2.01, "Zn–F": 2.02, "K–F": 2.85}, "neighbours": {"K": "12 F at 2.85 Å [KF₁₂ cuboctahedron]", "Zn": "6 F at 2.02 Å [ZnF₆ octahedron]", "Ni": "6 F at 2.01 Å [NiF₆ octahedron]", "F": "1 Ni at 2.01 Å, 1 Zn at 2.02 Å (Ni–F–Zn 180°) and 4 K at 2.85 Å"}, "shortest_distances_of_other_pairs_Å": {"K–Zn": 3.49, "K–Ni": 3.49}, "lowest_mixture_of_other_formulas": [{"formula": "KNiF3", "space_group": "Pm-3m", "share_of_atoms": 0.5, "formation_energy_eV_per_atom": -2.675, "structure_is_from": "the Materials Project"}, {"formula": "KZnF3", "space_group": "Pm-3m", "share_of_atoms": 0.5, "formation_energy_eV_per_atom": -2.848, "structure_is_from": "the Materials Project"}], "energy_above_that_mixture_meV_per_atom": 3}, "notes_on_the_results": {"notes": ["Through its 6 F, Zn shares corners with 6 Ni. Through its 6 F, Ni shares corners with 6 Zn. That count leaves out K.", "In rougher runs, whose k-points may differ, another magnetic order lies only 1.0 meV per Ni above the one that is given, and has a gap in r²SCAN+U that is about 0.4 eV wider.", "Occupations of the d shells' natural orbitals, out of 1 for each spin, with U = 2.4 eV on Ni: Ni, majority 1.00 × 5 and minority 1.00 × 3, 0.10 × 2."]}, "run_times": {"relaxation_and_ground_state": ["The learned potential PET-OMat, first guess at the structure, which DFT may not use (10 atoms): 8 s on 4 vCPUs (Intel Xeon).", "r²SCAN+U single point, 7 runs: from 5 s (10 atoms, 4×4×4 k-mesh, light settings) to 9 s (10 atoms, 432 k-points, spin-polarised) on 4 vCPUs, summing to 51 s.", "r²SCAN+U single point (20 atoms, 216 k-points, spin-polarised): 10 s on 16 vCPUs (AMD EPYC).", "r²SCAN+U relaxation (10 atoms, 4×4×4 k-mesh, spin-polarised, 5 steps): 9 s on 4 vCPUs (AMD EPYC).", "r²SCAN+U single point with band energies, 2 runs (20 atoms, 216 k-points, spin-polarised): 13 s (bands at 21 k-points) and 37 s (bands at 44 k-points) on 16 vCPUs (Intel Xeon).", "Together these used 21 vCPU-minutes."]}}